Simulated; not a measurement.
{"formula": "TiVAl", "space_group": "P6_3/mmc", "property": "relaxed structure and formation energy", "method": {"name": "r²SCAN", "program": "dft", "known_error": "On magnetic metals in our tests, it missed measured formation enthalpies by 0.08 eV per atom and volumes by 2% on average. Its competing phases and elements may have used any of our builds. Put on one zero, their energies agreed within 0.13 meV per atom in nine of ten, but about one magnetic run in fifty ended in another state."}, "notes": ["A learned potential took the relaxation's first steps, and DFT finished it. No distortion of lower symmetry was looked for, except any that an order of spins or orbitals brings, so the crystal may be unstable against one.", "The hull is built from a list of measured and predicted phases of these elements, in the same method. Most of those were relaxed by a learned potential and then loosely by DFT, which in a few left the potential's cell as it was.", "In our tests the cohesive energies of 22 transition metals missed by 0.4 eV per atom on average, and a compound carries its elements' errors in proportion.", "The formation energy is relative to ω-Ti (lower in r²SCAN than its usual form), bcc V and fcc Al.", "Our list of phases has no other structure of this formula, so none was compared.", "r²SCAN can give a metal moments that are too large, or that the real one lacks, and can choose the wrong order.", "r²SCAN's large moments on V made several metals' volumes over 5% too large in our tests."], "caution": "Some of these results are doubtful; see the notes after them.", "structure": {"cell": {"a": 4.463, "c": 5.414}, "sites": [["Ti", "2a", 0, 0, 0], ["V", "2c", "1/3", "2/3", 0.25], ["Al", "2d", "1/3", "2/3", 0.75]], "relaxed_in": "r²SCAN", "before_relaxation": {"source": "a calculated one from the Open Quantum Materials Database", "space_group": "P6_3/mmc", "cell": {"a": 4.445, "c": 5.295}, "sites": [["Ti", "2a", 0, 0, 0], ["V", "2c", "1/3", "2/3", 0.25], ["Al", "2d", "1/3", "2/3", 0.75]]}}, "values": {"formation_energy_eV_per_atom": -0.292, "energy_above_hull_meV_per_atom": 46, "cohesive_energy_eV_per_atom": 4.61, "band_gap_eV": 0.0, "states_at_fermi_level_per_eV_per_atom": 0.39, "unenhanced_sommerfeld_coefficient_mJ_per_K2_per_mol_of_atoms": 0.92, "density_g_per_cm3": 4.47, "volume_Å3_per_atom": 15.56, "magnetic_order": "antiferromagnetic", "kind_of_order_is_decided_in_this_method": true, "net_moment_μB_per_formula_unit": 0.0, "dimensions_of_bonding": 3, "is_polar": false, "nearest_neighbours_Å": {"V–Al": 2.58, "Ti–Ti": 2.71}, "neighbours": {"Ti": "2 Ti at 2.71 Å, 6 V at 2.91 Å and 6 Al at 2.91 Å", "V": "5 Al (3 at 2.58 and 2 at 2.71 Å) and 6 Ti at 2.91 Å", "Al": "5 V (3 at 2.58 and 2 at 2.71 Å) and 6 Ti at 2.91 Å"}, "shortest_distances_of_other_pairs_Å": {"V–V": 3.74, "Al–Al": 3.74}, "lowest_mixture_of_other_formulas": [{"formula": "V3Al", "space_group": "Fm-3m", "share_of_atoms": 0.444, "formation_energy_eV_per_atom": -0.278, "structure_is_from": "our own calculations"}, {"formula": "TiAl", "space_group": "P4/mmm", "share_of_atoms": 0.333, "formation_energy_eV_per_atom": -0.444, "structure_is_from": "the Materials Project"}, {"formula": "Ti3Al", "space_group": "P6_3/mmc", "share_of_atoms": 0.222, "formation_energy_eV_per_atom": -0.296, "structure_is_from": "the Materials Project"}], "energy_above_that_mixture_meV_per_atom": 46}, "notes_on_the_results": {"notes": ["The states at the Fermi level are averaged over about 0.1 eV. Its bands overlap so little that this average may be what gives it most of them, so they and the Sommerfeld coefficient are only rough.", "Any gap is under 0.05 eV, as the valence and conduction bands touch or nearly do."]}, "run_times": {"relaxation_and_ground_state": ["The learned potential PET-OMat, first guess at the structure, which DFT may not use (6 atoms): 12 s on 4 vCPUs (AMD EPYC).", "r²SCAN single point, 3 runs (6 atoms, spin-polarised): from 12 s (5×5×5 k-mesh) to 26 s (800 k-points, light settings) on 4 vCPUs (AMD EPYC), summing to 61 s.", "r²SCAN relaxation, 2 runs (6 atoms, 567 k-points, spin-polarised, 6 steps): 9 to 12 s each on 16 vCPUs (AMD EPYC).", "r²SCAN single point, 12 runs (6 atoms): from 7 s (648 k-points, light settings) to 20 s (1,089 k-points, spin-polarised) on 4 vCPUs (AMD EPYC), summing to 2.6 min.", "r²SCAN single point, 6 runs (12 atoms, spin-polarised, light settings): from 9 s (324 k-points) to 17 s (400 k-points) on 16 vCPUs (AMD EPYC), summing to 82 s.", "r²SCAN single point with band energies (6 atoms, 1,089 k-points, bands at 203 k-points, spin-polarised): 11 s on 16 vCPUs (AMD EPYC).", "Together these used 46 vCPU-minutes."]}}